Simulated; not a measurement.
{"formula": "Tl2Ba2CuO6", "space_group": "Cmce", "property": "electric field gradients and quadrupole couplings", "method": {"name": "r²SCAN+U (U = 3 eV on Cu)", "program": "dft", "known_error": "In our tests on 74 crystals, none a known magnet or with a U, 83 quadrupole couplings lay typically 10% from the measured ones, but small ones can be far off, and in four salts with nearly degenerate d orbitals Fe's Mössbauer splittings were mostly 1.6 to 3 times too large."}, "notes": ["The gradients are for atoms at rest. Vzz is the tensor's principal value of largest size. A coupling is the size of eQVzz/h, for the isotope's tabulated quadrupole moment Q (Stone, IAEA, INDC(NDS)-0833, 2021). A site's number counts its element's sites in the structure's order.", "Spin–orbit coupling is left out, which can move the gradients at and beside Tl. In our tests it moved some heavy elements' by next to nothing, and Bi's in Bi₂Se₃ by over half.", "We haven't compared a gradient at Tl with measurement, so the known error doesn't cover it.", "The gradients are those of the magnetic state, whose order, uneven filling of the orbitals or slight distortion can give a site a gradient or an asymmetry that the structure's symmetry forbids. Where it makes a site's atoms differ, the largest is given. An NQR line leaves out the hyperfine field of that order, which would split it.", "The remaining notes are on the crystal's structure and ground state.", "In our tests on ten oxides and oxychlorides of divalent Cu, the gap in r²SCAN with a U missed measured ones by 0.4 eV on average, and was from 1.0 too narrow to 0.4 too wide.", "r²SCAN+U can choose the wrong magnetic order, or give one to a crystal that really has none.", "Where Cu is beyond divalent, the gap and the moments can be false: r²SCAN with a U gave both to LaCuO₃, whose films are paramagnetic metals (Wang et al., arXiv:2504.07369, 2025)."], "caution": "Some of these results are doubtful; see the notes after them.", "structure": {"cell": {"a": 5.471, "b": 23.543, "c": 5.518}, "sites": [["Tl", "8f", 0, 0.2021, 0.0134], ["Ba", "8f", 0, 0.0802, 0.5008], ["Cu", "4a", 0, 0, 0], ["O", "8e", 0.25, 0, 0.25], ["O", "8f", 0, 0.1176, 0.0018], ["O", "8f", 0, 0.212, 0.46]], "relaxed_in": "r²SCAN+U (U = 3 eV on Cu)", "starting_structure": "a measured one from the Crystallography Open Database"}, "values": {"sites": {"Tl": {"Vzz_1e21_V_per_m2": -68.8, "asymmetry": 0.18}, "Ba": {"Vzz_1e21_V_per_m2": 1.11, "asymmetry": 0.88, "isotope": "137Ba", "quadrupole_coupling_size_MHz": 6.34, "highest_NQR_line_MHz": 3.56}, "Cu": {"Vzz_1e21_V_per_m2": -4.6, "asymmetry": 0.05, "Vzz_axis": "along b", "isotope": "63Cu", "quadrupole_coupling_size_MHz": 24.5, "highest_NQR_line_MHz": 12.2}, "O1": {"Vzz_1e21_V_per_m2": 11.2, "asymmetry": 0.48, "isotope": "17O", "quadrupole_coupling_size_MHz": 6.91, "highest_NQR_line_MHz": 1.99}, "O2": {"Vzz_1e21_V_per_m2": 17.4, "asymmetry": 0.0, "isotope": "17O", "quadrupole_coupling_size_MHz": 10.8, "highest_NQR_line_MHz": 3.23}, "O3": {"Vzz_1e21_V_per_m2": 10.8, "asymmetry": 0.05, "isotope": "17O", "quadrupole_coupling_size_MHz": 6.66, "highest_NQR_line_MHz": 2.0}}}, "ground_state": {"method": "r²SCAN+U", "program": "dft", "energy_above_hull_meV_per_atom": 0, "magnetic_order": "antiferromagnetic"}, "notes_on_the_results": {"notes": ["By Löwdin's projections, Cu's d orbitals hold 9.33 electrons, and dxy + dx²−y² − (dxz + dyz)/2 − dz² is −0.51, with z along the axis of Vzz. These counts move charge from anions to cations, so they compare only between sites with like neighbours, and to about 0.03 electron. A positive imbalance makes Vzz more positive, but uneven p orbitals, which aren't counted, often outweigh it.", "Where the asymmetry is near 1, Vzz's sign and axis say little.", "The remaining notes are on the crystal's structure and ground state.", "The electrons with a U may settle in several states, and this is the lowest that a search found in this cell."]}, "run_times": {"this_property": ["r²SCAN+U single point with electric field gradients (22 atoms, 100 k-points, spin-polarised): 33 s on 16 vCPUs (AMD EPYC).", "r²SCAN+U single point (22 atoms, 100 k-points, spin-polarised): 38 s on 16 vCPUs (AMD EPYC).", "Together these used 19 vCPU-minutes."]}}